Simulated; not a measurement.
{"formula": "CuSi2P3", "space_group": "Imm2", "property": "pair of antisites", "of": {"defect": "Cu and Si on each other's sites", "charge": 0}, "method": {"name": "r²SCAN supercell, relaxed in a fixed cell", "program": "dft", "known_error": "It wasn't checked against measurement; in seven tests a larger cell changed it by up to 0.34 eV, and may change it by more where the two atoms aren't neighbours or leave their sites."}, "notes": ["Two nearby atoms of unlike elements, from among Cu and Si, were exchanged in a supercell of 54 atoms that repeats every 11.0 Å, and all atoms were relaxed in the fixed cell."], "caution": "The crystal's structure or ground state is in some doubt; see the notes after the results.", "values": {"energy_to_exchange_two_nearby_atoms_eV": 1.44}, "structure": {"cell": {"a": 3.682, "b": 11.034, "c": 5.274}, "sites": [["Cu", "2a", 0, 0, 0], ["Si", "4d", 0, 0.3367, 0.0096], ["P", "2b", 0, 0.5, 0.2521], ["P", "4d", 0, 0.1664, 0.2505]], "relaxed_in": "r²SCAN", "starting_structure": "a calculated one from the Alexandria database"}, "ground_state": {"method": "r²SCAN", "program": "dft", "energy_above_hull_meV_per_atom": 5, "magnetic_order": "none"}, "notes_on_the_results": {"notes": ["The cheapest pair is Cu–Si (3.65 Å), whose exchange takes 1.44 eV.", "The mean distance to the atoms that were nearest to each site goes from 2.26 to 2.30 Å with Si on Cu's site and from 2.27 to 2.23 Å with Cu on Si's site.", "A learned potential (PET-OMat) gave DFT its first guesses, and found no other low minimum by pushing the atoms around this pair, leaving aside any in which it goes back. Also relaxed: Cu–Si (3.72 Å), 0.17 eV higher.", "The remaining notes are on the crystal's structure and ground state.", "The crystal lies 5 meV per atom above another structure of this formula, one from Alexandria in space group Cc.", "The ground state's bands, in r²SCAN, touch or overlap only slightly, and that functional can close a real gap."]}, "run_times": {"this_property": ["The learned potential PET-OMat, relaxations of a supercell with an antisite pair (54 atoms, 2 defect positions): 26 s on 16 vCPUs (AMD EPYC).", "r²SCAN relaxation in a fixed cell, 3 runs (54 atoms, 16 k-points): from 2.5 min (5 steps) to 4.8 min (6 steps) on 16 vCPUs, summing to 10 min.", "r²SCAN single point, 5 runs (54 atoms): from 2.2 min (16 k-points, spin-polarised) to 14 min (144 k-points) on 16 vCPUs, summing to 27 min.", "r²SCAN single point, 2 runs (6 atoms): 6 s (144 k-points) and 23 s (1,296 k-points) on 4 vCPUs (Intel Xeon).", "Together these used 10 vCPU-hours.", "Its runs, timed or not, include those on the perfect crystal."]}}